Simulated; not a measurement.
{"formula": "K2AuH3", "space_group": "C2/c", "property": "band gap", "method": {"name": "HSE06, without phonons or spin–orbit coupling, but for the values that name the coupling", "program": "dft", "known_error": "In our tests on 150 semiconductors to which it gave 1 to 4 eV, HSE06 missed the measured gap by 0.3 eV on average, and was up to about 1 eV too narrow in ionic ones."}, "notes": ["HSE06's band edges were sought on its k-mesh, at points where the ground state's bands lie at or near their edges, and where its own levels pointed to a narrower gap. So a place that symmetry doesn't fix is usually taken from those bands, and is only rough.", "The change that spin–orbit coupling makes to the gap is from HSE06 made self-consistent with it.", "Coordinates of k are in the reciprocal axes of the conventional cell."], "structure": {"cell": {"a": 10.825, "b": 6.853, "c": 7.443, "beta": 119.96}, "sites": [["K", "8f", 0.1636, 0.1706, 0.1851], ["Au", "4e", 0, 0.5586, 0.25], ["H", "4e", 0, 0.8403, 0.25], ["H", "8f", 0.166, 0.4922, 0.9356]], "relaxed_in": "r²SCAN", "starting_structure": "a calculated one from the Alexandria database"}, "values": {"band_gap_eV": 1.81, "gap_type": "indirect, but nearly direct", "valence_top_at": "near k = (1, 0.15, 0)", "conduction_bottom_at": "zone-boundary point k = (1, 0, 0)", "least_direct_gap_eV": 1.84, "least_direct_gap_at": "zone-boundary point k = (1, 0, 0)", "band_gap_with_spin_orbit_eV": 1.78, "least_direct_gap_with_spin_orbit_eV": 1.8}, "ground_state": {"method": "r²SCAN", "program": "dft", "energy_above_hull_meV_per_atom": 36, "band_gap_eV": 1.37, "band_gap_with_spin_orbit_eV": 1.34, "magnetic_order": "none"}, "notes_on_the_results": {"notes": ["At their nearest, the two edges' k-points lie 0.14 Å⁻¹ apart."]}, "run_times": {"this_property": ["HSE06 single point with band energies, 2 runs (12 atoms): 5 s (18 k-points, bands at 2 k-points) and 10 s (60 k-points, bands at 6 k-points) on 16 vCPUs (AMD EPYC).", "HSE06+SOC single point with band energies (12 atoms, 18 k-points, bands at 2 k-points): 39 s on 16 vCPUs (Intel Xeon).", "Together these used 14 vCPU-minutes."]}}